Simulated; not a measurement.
{"formula": "CaAl4O7", "space_group": "C2/c", "property": "relaxed structure and ground state", "method": {"name": "PBE", "program": "VASP 6.6.1", "in_general": "The crystal is relaxed with density functional theory in VASP, a plane-wave PAW code, using PBE, a GGA functional, with spin. DFT starts from a learned potential's guess (PET-MAD or PET-OMat) where that lies near the starting structure, and from the starting structure too where the guess goes far. A few collinear magnetic orders are tried wherever a moment survives, and the relaxation keeps the starting symmetry unless such an order lowers it. All this is at 0 K, for perfectly ordered crystals, without zero-point energy, spin–orbit coupling, a Hubbard U or long-range dispersion forces. VASP gives the energies, forces and stresses, and our own optimiser moves the atoms and the cell, with the stress corrected for the finite cutoff."}, "values": {"volume_Å3_per_atom": 12.77, "density_g_per_cm3": 2.82, "formation_energy_eV_per_atom": -3.036, "band_gap_eV": 4.01, "least_direct_gap_eV": 4.01, "magnetic_order": "none"}, "structure": {"cell": {"a": 12.968, "b": 8.962, "c": 5.493, "beta": 106.23}, "sites": [["Ca", "4e", 0, 0.1961, 0.25], ["Al", "8f", 0.1204, 0.4395, 0.7436], ["Al", "8f", 0.1631, 0.0855, 0.8066], ["O", "4e", 0, 0.4686, 0.25], ["O", "8f", 0.1156, 0.0552, 0.0743], ["O", "8f", 0.118, 0.2536, 0.6495], ["O", "8f", 0.193, 0.4444, 0.0794]], "relaxed_in": "PBE", "starting_structure": "a measured one from the Crystallography Open Database", "before_relaxation": {"space_group": "C2/c", "cell": {"a": 12.886, "b": 8.883, "c": 5.442, "beta": 106.9}, "sites": [["Ca", "4e", 0, 0.1894, 0.25], ["Al", "8f", 0.1212, 0.4414, 0.7419], ["Al", "8f", 0.163, 0.0854, 0.8076], ["O", "4e", 0, 0.4714, 0.25], ["O", "8f", 0.1155, 0.0514, 0.0653], ["O", "8f", 0.1183, 0.2535, 0.6483], ["O", "8f", 0.1952, 0.443, 0.0829]]}}, "measured": ["Measured at 295 K: a = 12.886 Å, b = 8.883 Å, c = 5.442 Å and β = 106.90° (Personal communication to COD, 2012; COD 3500014). The relaxed volume is 2.8% larger. In the measured cell, the relaxed fractional coordinates put every atom within 0.06 Å of its measured place."], "notes_on_the_results": {"notes": ["Relaxed CaAl₄O₇: space group C2/c, 24 atoms in the primitive cell, 12.77 Å³ per atom, 2.82 g/cm³", "Neighbours: Ca has 7 O (4 at 2.36, 1 at 2.44 and 2 at 3.00 Å). Al1 and Al2 have 4 O at 1.74 to 1.82 Å [AlO₄ tetrahedron, angles 100 to 120°]. O1 and O3 have 2 Al at 1.74 to 1.77 Å (125 to 134° apart) and 1 Ca at 2.36 to 2.44 Å. O2 has 2 Al at 1.77 and 1.78 Å (125° apart) and 2 Ca at 2.36 and 3.00 Å. O4 has 3 Al (1 at 1.80 and 2 at 1.82 Å). The shortest Al–Al distance is 2.95 Å and Ca–Al 3.25 Å.", "Formation energy: −3.036 eV per atom, from fcc Ca (space group Fm-3m), fcc Al (space group Fm-3m) and O₂ molecules.", "Magnetism: no moments survive from a start with parallel spins.", "Band gap (PBE): 4.01 eV, direct, at Γ."]}, "run_times": {"this_calculation": ["VASP, PBE single point, 2 runs (24 atoms): 34 s (24 k-points, spin-polarised, light settings) and 61 s (75 k-points) on 32 vCPUs (Intel Xeon).", "The learned potential PET-OMat, finite-difference Hessian to precondition DFT's relaxation (24 atoms): 13 s on 4 vCPUs (AMD EPYC).", "VASP, PBE relaxation (24 atoms, 24 k-points, 3 steps): 63 s on 32 vCPUs (Intel Xeon).", "VASP, PBE single point with band energies (24 atoms, 32 k-points, bands at 83 k-points): 1.8 min on 32 vCPUs (AMD EPYC).", "Together these used 2.4 vCPU-hours."]}}